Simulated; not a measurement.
{"formula": "Sr2PtO4", "space_group": "Pbam", "property": "band gap", "method": {"name": "HSE06, without phonons or spin–orbit coupling, but for the values that name the coupling", "program": "dft", "known_error": "We have no test on such crystals, and in our tests on nine compounds of Pd, Pt or Ir without moments, none an oxide, fluoride or chloride, HSE06 missed the measured gap by 0.3 eV on average, either way."}, "notes": ["HSE06's band edges were sought on its k-mesh, at points where the ground state's bands lie at or near their edges, and where its own levels pointed to a narrower gap. So a place that symmetry doesn't fix is usually taken from those bands, and is only rough.", "The change that spin–orbit coupling makes to the gap is from HSE06 made self-consistent with it.", "Coordinates of k are in the reciprocal axes of the conventional cell."], "structure": {"cell": {"a": 6.072, "b": 9.904, "c": 3.323}, "sites": [["Sr", "4g", 0.0761, 0.3193, 0], ["Pt", "2b", 0, 0, 0.5], ["O", "4g", 0.1957, 0.0498, 0], ["O", "4h", 0.1312, 0.8106, 0.5]], "relaxed_in": "r²SCAN", "starting_structure": "a calculated one from the Open Quantum Materials Database"}, "values": {"band_gap_eV": 2.5, "gap_type": "indirect", "valence_top_at": "zone-boundary point k = (0, 0, 0.5)", "conduction_bottom_at": "near k = (0.5, 0, 0.34)", "least_direct_gap_eV": 2.72, "least_direct_gap_at": "zone-boundary point k = (0, 0, 0.5)", "band_gap_with_spin_orbit_eV": 2.54, "least_direct_gap_with_spin_orbit_eV": 2.81}, "ground_state": {"method": "r²SCAN", "program": "dft", "energy_above_hull_meV_per_atom": 59, "band_gap_eV": 1.14, "band_gap_with_spin_orbit_eV": 1.19, "magnetic_order": "none"}, "run_times": {"this_property": ["HSE06 single point with band energies, 2 runs (14 atoms): 10 s (30 k-points, bands at 2 k-points) and 25 s (72 k-points, bands at 6 k-points) on 16 vCPUs (AMD EPYC).", "HSE06+SOC single point with band energies (14 atoms, 30 k-points, bands at 2 k-points): 93 s on 16 vCPUs (AMD EPYC).", "Together these used 34 vCPU-minutes."]}}